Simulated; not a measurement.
{"formula": "HoZn2", "space_group": "Imma", "property": "orbital make-up of the electronic states", "method": {"name": "r²SCAN, with Löwdin's projections of the states", "program": "our DFT code", "known_error": "In our tests on 61 crystals, our DFT code and VASP agreed within 0.05 eV on a centre and 1 point on a share nine times in ten, but another choice of orbitals often changes a share by 10 to 60% of itself, and typically moves a centre by 0.1 eV, or by 0.3 for an early metal's d and 0.7 for a metal's p."}, "notes": ["Our DFT code projects the states on free atoms' orbitals, made orthogonal by Löwdin's method, and our own script averages over energy, so counts and shares are approximate.", "A shell's centre is the mean energy of the middle 80% of its filled states, over all its element's atoms, and its marks are the means around their 10% and 90% points. Its count includes its share of the bonds, so a formally empty shell has one too.", "In our tests against measurement (in arXiv:1505.05245 and arXiv:2007.11150), r²SCAN put the d states of Zn and Cd 1.6 to 3.2 eV too high.", "Energies are from the Fermi level, and states are counted down to −17 eV. A shell may have gaps between its marks, so its centre is a mean and needn't be a level. Weight in a distant band can pull a mark far out, and the centre too.", "Densities of states are of both spins, and are converged to about 5%, except beside narrow peaks and in dips. Those at the Fermi level are averaged over about 0.1 eV, so beside a steep edge they take in its tail.", "The rest of the states lies in shells that aren't named, such as most elements' outer s, or in no orbital, as between the atoms. Most metals' empty p shells aren't projected on, so their neighbours' counts and shares take in part of that weight.", "The d shell of Ho is wide enough to take in part of the neighbours' states, so its weight in the filled states and at the Fermi level can be too high.", "The remaining notes are on the crystal's structure and ground state.", "Ho is calculated as trivalent, with its 4f electrons held in the core, so their moment and levels are left out. Its PAW file is pslibrary's, regenerated with an added f projector that was set by agreement with VASP."], "caution": "The crystal's structure or ground state is in some doubt; see the notes after the results.", "structure": {"cell": {"a": 4.405, "b": 7.006, "c": 7.492}, "sites": [["Ho", "4e", 0, 0.25, 0.0281], ["Zn", "8h", 0, 0.0424, 0.666]], "relaxed_in": "r²SCAN", "starting_structure": "a measured one from the Crystallography Open Database"}, "values": {"filled_shells": {"Ho 5d": {"electrons_per_atom": 2.7, "centre_eV": -1.97, "lower_mark_eV": -5.8, "upper_mark_eV": -0.2}, "Zn 3d": {"electrons_per_atom": 9.9, "centre_eV": -7.26, "lower_mark_eV": -7.7, "upper_mark_eV": -6.8}}, "states_at_the_fermi_level_per_eV_per_atom": 0.51, "mean_states_per_eV_per_atom_in_ranges_from_the_fermi_level": {"−1.5 to 0 eV": 0.59, "−0.3 to 0 eV": 0.65, "0 to 0.3 eV": 0.48, "0 to 1.5 eV": 0.48}, "shares_at_the_fermi_level_percent": {"Ho 5d": 66, "Zn 3d": 2, "the rest": 33}, "states_at_the_fermi_level_per_eV_per_atom_of_its_element": {"Ho 5d": 1.0, "Zn 3d": 0.012}}, "ground_state": {"method": "r²SCAN", "program": "our DFT code", "energy_above_hull_meV_per_atom": 0, "magnetic_order_without_4f_moments": "none"}, "notes_on_the_results": {"notes": ["Within 1.5 eV of the Fermi level the density of states, per eV and atom and averaged over about 0.1 eV, is highest (0.76) at +0.60 eV. It stays above half of that from −1.48 to +1.08 eV. Within 1.5 eV of the Fermi level it is lowest (0.28) at +1.35 eV.", "The remaining notes are on the crystal's structure and ground state.", "Only estimates put some other structures of this formula higher, so one may still be lower. They rest partly on a stored DFT result in VASP's r²SCAN, shifted by a fit to the scale of our DFT code's r²SCAN, and partly on structures that a learned potential relaxed, and DFT didn't."]}, "run_times": {"this_property": ["Our DFT code, r²SCAN single point with density of states (6 atoms, 9×9×9 k-mesh, 17×17×17 k-mesh for the density of states): 18 s on 16 vCPUs (AMD EPYC)."]}}